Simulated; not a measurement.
{"formula": "BaPd3S4", "space_group": "Pm-3n", "property": "electric field gradients and quadrupole couplings", "method": {"name": "r²SCAN", "program": "dft", "known_error": "In our tests on 74 crystals, 83 quadrupole couplings of various elements lay typically 10% from the measured ones, and within 25% four times in five, though small ones can be far off."}, "notes": ["The gradients are for atoms at rest. Vzz is the tensor's principal value of largest size. A coupling is the size of eQVzz/h, for the isotope's tabulated quadrupole moment Q (Stone, IAEA, INDC(NDS)-0833, 2021)."], "structure": {"cell": {"a": 6.86}, "sites": [["Ba", "2a", 0, 0, 0], ["Pd", "6c", 0.25, 0, 0.5], ["S", "8e", 0.25, 0.25, 0.25]], "relaxed_in": "r²SCAN", "starting_structure": "a guess, made by putting other elements into a known structure and scaling its cell"}, "values": {"sites": {"Ba": {"Vzz_1e21_V_per_m2": 0.0}, "Pd": {"Vzz_1e21_V_per_m2": null}, "S": {"Vzz_1e21_V_per_m2": -19.3, "asymmetry": 0.0, "Vzz_axis": "along ⟨111⟩", "isotope": "33S", "quadrupole_coupling_size_MHz": 32.4, "highest_NQR_line_MHz": 16.2}}}, "ground_state": {"method": "r²SCAN", "program": "dft", "energy_above_hull_meV_per_atom": 119, "magnetic_order": "none"}, "notes_on_the_results": {"notes": ["In 10²¹ V/m², Vzz comes out as −6.9 (asymmetry 0.00) at Pd. That isn't given as a value, since it's what is left of large parts that cancel, on which our codes have disagreed.", "Among the atoms of S, Vzz lies along 4 different directions.", "By Löwdin's projections, S's p orbital along the axis of Vzz holds 1.72 electrons, and the two across it 1.40 each on average. These counts move charge from anions to cations, so they compare only between sites with like neighbours, and to about 0.03 electron. In our tests such counts followed large changes of a gradient, but not always those of about 10%."]}, "run_times": {"this_property": ["r²SCAN single point with electric field gradients (16 atoms, 686 k-points): 10 s on 16 vCPUs (AMD EPYC).", "r²SCAN single point with electric field gradients (16 atoms, 7×7×7 k-mesh): 13 s on 4 vCPUs (AMD EPYC).", "r²SCAN single point (16 atoms, 7×7×7 k-mesh): 18 s on 4 vCPUs (AMD EPYC).", "Together these used 4.7 vCPU-minutes."]}}